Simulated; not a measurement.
{"formula": "C16H18N2S2", "space_group": "P2_1/c", "property": "Bader charges", "method": {"name": "r²SCAN+rVV10, with Bader's analysis of the density", "program": "our DFT code", "known_error": "In our tests on over 100 crystals, our DFT code's and VASP's mean charges of an element differed by 0.01 e in the median, and by about 0.3 e at most, in perchlorates, where our DFT code's match a calculation with all the electrons."}, "notes": ["Sites are numbered by element in the order of the structure's list, and are given only where an element's atoms differ by 0.05 e or more.", "A Bader charge is not an oxidation state: in a salt it's usually smaller, and in an alloy it also counts how the atoms share the space.", "Our own script averages the atoms' charges, and gives any maximum of the density on a bond between two like atoms of a non-metal or metalloid to those atoms.", "The remaining notes are on the crystal's structure and ground state.", "In a crystal of molecules, the gap in r²SCAN+rVV10 was typically 35 to 45% narrower than by G₀W₀ in our tests."], "values": {"mean_charges_e": {"C": 0.08, "H": 0.04, "N": -1.25, "S": 0.28}, "charges_of_unlike_sites_e": {"C1": 0.0, "C2": -0.03, "C3": -0.24, "C4": 0.75, "C5": -0.28, "C6": 0.39, "C7": 0.01, "C8": 0.01, "H1": 0.05, "H2": 0.08, "H3": 0.08, "H4": -0.01, "H5": 0.14, "H6": 0.01, "H7": 0.0, "H8": 0.0, "H9": 0.01}, "mean_basin_volumes_Å3": {"C": 9.9, "H": 6.7, "N": 15.7, "S": 25.1}}, "structure": {"cell": {"a": 6.184, "b": 7.256, "c": 17.212, "beta": 106.12}, "sites": [["C", "4e", 0.026, 0.2067, 0.2944], ["C", "4e", 0.0546, 0.0802, 0.3589], ["C", "4e", 0.1455, -0.0026, 0.6368], ["C", "4e", 0.1767, 0.1345, 0.5804], ["C", "4e", 0.195, 0.7239, 0.2493], ["C", "4e", 0.3761, 0.1522, 0.0259], ["C", "4e", 0.3913, 0.5395, 0.5642], ["C", "4e", 0.4178, 0.6867, 0.5045], ["H", "4e", 0.0247, 0.1723, 0.5325], ["H", "4e", 0.1617, 0.2189, 0.7801], ["H", "4e", 0.2157, 0.043, 0.4001], ["H", "4e", 0.2231, 0.1563, 0.9743], ["H", "4e", 0.2684, 0.6925, 0.8018], ["H", "4e", 0.2413, 0.5654, 0.5847], ["H", "4e", 0.2706, 0.6868, 0.4513], ["H", "4e", 0.4279, 0.6762, 0.0319], ["H", "4e", 0.4646, 0.0423, 0.8817], ["N", "4e", 0.3674, 0.2081, 0.5852], ["S", "4e", 0.369, 0.5869, 0.2126]], "relaxed_in": "r²SCAN+rVV10", "starting_structure": "a measured one from the Crystallography Open Database"}, "ground_state": {"method": "r²SCAN+rVV10", "program": "our DFT code", "energy_above_hull_meV_per_atom": 186, "magnetic_order": "none"}, "notes_on_the_results": {"notes": ["The basins leave out 3% of the cell, where the density is under 0.001 electrons per bohr³.", "The remaining notes are on the crystal's structure and ground state.", "Its volume ends 6% smaller than in the measured structure from which it began. The calculation leaves out thermal and zero-point expansion."]}, "run_times": {"this_property": ["Our DFT code, r²SCAN+rVV10 single point with Bader charges (76 atoms, 60 k-points): 53 s on 16 vCPUs (Intel Xeon)."]}}